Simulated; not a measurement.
{"formula": "C15H14BrNO2", "space_group": "P-1", "property": "electric field gradients and quadrupole couplings", "method": {"name": "r²SCAN+rVV10", "program": "dft", "known_error": "In our tests on 74 crystals, 83 quadrupole couplings of various elements lay typically 10% from the measured ones, and within 25% four times in five, though small ones can be far off."}, "notes": ["The gradients are for atoms at rest. Vzz is the tensor's principal value of largest size. A coupling is the size of eQVzz/h, for the isotope's tabulated quadrupole moment Q (Stone, IAEA, INDC(NDS)-0833, 2021). A site's number counts its element's sites in the structure's order.", "Our tests had no ²H, and no ¹⁴N in a molecule. Where water or a CH₃, NH₃ or NH₄ group turns, a measured coupling is an average, and can be far smaller.", "The remaining notes are on the crystal's structure and ground state.", "In a crystal of molecules, the gap in r²SCAN+rVV10 was typically 35 to 45% narrower than by G₀W₀ in our tests."], "caution": "Some of these results are doubtful; see the notes after them.", "structure": {"cell": {"a": 4.808, "b": 11.646, "c": 11.618, "alpha": 77.02, "beta": 85.75, "gamma": 85.16}, "sites": [["C", "2i", 0.0555, 0.4394, 0.3221], ["C", "2i", 0.0576, 0.4188, 0.8581], ["C", "2i", 0.0867, 0.5497, 0.2468], ["C", "2i", 0.0792, 0.1319, 0.0871], ["C", "2i", 0.1248, 0.637, 0.7052], ["C", "2i", 0.1956, 0.2412, 0.0064], ["C", "2i", 0.2335, 0.497, 0.8842], ["C", "2i", 0.2702, 0.6056, 0.8077], ["C", "2i", 0.2892, 0.0623, 0.1695], ["C", "2i", 0.32, 0.0648, 0.6779], ["C", "2i", 0.3658, 0.1053, 0.2646], ["C", "2i", 0.3907, 0.6036, 0.3732], ["C", "2i", 0.3885, 0.1095, 0.7722], ["C", "2i", 0.4148, 0.9548, 0.1521], ["C", "2i", 0.4391, 0.9576, 0.6584], ["H", "2i", 0.0089, 0.0776, 0.0309], ["H", "2i", 0.1092, 0.8405, 0.8644], ["H", "2i", 0.1704, 0.4127, 0.4015], ["H", "2i", 0.1927, 0.7144, 0.057], ["H", "2i", 0.1511, 0.7221, 0.6455], ["H", "2i", 0.2421, 0.5855, 0.4501], ["H", "2i", 0.2705, 0.1889, 0.2795], ["H", "2i", 0.2929, 0.1932, 0.7861], ["H", "2i", 0.3385, 0.4717, 0.966], ["H", "2i", 0.3603, 0.9192, 0.0787], ["H", "2i", 0.4085, 0.6651, 0.83], ["H", "2i", 0.3834, 0.9246, 0.5837], ["H", "2i", 0.5007, 0.6808, 0.3757], ["H", "2i", 0.4598, 0.4725, 0.6261], ["O", "2i", 0.2483, 0.6323, 0.2665], ["O", "2i", 0.4425, 0.2621, 0.0054], ["N", "2i", 0.0077, 0.3101, 0.9355], ["Br", "2i", 0.0649, 0.1555, 0.5695]], "relaxed_in": "r²SCAN+rVV10", "starting_structure": "a measured one from the Crystallography Open Database"}, "values": {"sites": {"C1": {"Vzz_1e21_V_per_m2": 1.76, "asymmetry": 0.33}, "C2": {"Vzz_1e21_V_per_m2": -2.44, "asymmetry": 0.42}, "C3": {"Vzz_1e21_V_per_m2": -3.12, "asymmetry": 0.3}, "C4": {"Vzz_1e21_V_per_m2": 0.78, "asymmetry": 0.9}, "C5": {"Vzz_1e21_V_per_m2": 2.57, "asymmetry": 0.28}, "C6": {"Vzz_1e21_V_per_m2": 3.5, "asymmetry": 0.5}, "C7": {"Vzz_1e21_V_per_m2": 2.76, "asymmetry": 0.24}, "C8": {"Vzz_1e21_V_per_m2": 2.58, "asymmetry": 0.05}, "C9": {"Vzz_1e21_V_per_m2": 2.6, "asymmetry": 0.44}, "C10": {"Vzz_1e21_V_per_m2": -3.53, "asymmetry": 0.76}, "C11": {"Vzz_1e21_V_per_m2": 2.84, "asymmetry": 0.09}, "C12": {"Vzz_1e21_V_per_m2": 4.49, "asymmetry": 0.08}, "C13": {"Vzz_1e21_V_per_m2": 2.57, "asymmetry": 0.22}, "C14": {"Vzz_1e21_V_per_m2": 2.82, "asymmetry": 0.11}, "C15": {"Vzz_1e21_V_per_m2": 2.53, "asymmetry": 0.23}, "H1": {"Vzz_1e21_V_per_m2": 2.78, "asymmetry": 0.06, "isotope": "2H", "quadrupole_coupling_size_MHz": 0.192, "highest_NQR_line_MHz": 0.147}, "H2": {"Vzz_1e21_V_per_m2": 2.68, "asymmetry": 0.04, "isotope": "2H", "quadrupole_coupling_size_MHz": 0.185, "highest_NQR_line_MHz": 0.141}, "H3": {"Vzz_1e21_V_per_m2": 2.93, "asymmetry": 0.09, "isotope": "2H", "quadrupole_coupling_size_MHz": 0.202, "highest_NQR_line_MHz": 0.156}, "H4": {"Vzz_1e21_V_per_m2": 3.11, "asymmetry": 0.21, "isotope": "2H", "quadrupole_coupling_size_MHz": 0.215, "highest_NQR_line_MHz": 0.172}, "H5": {"Vzz_1e21_V_per_m2": 2.92, "asymmetry": 0.07, "isotope": "2H", "quadrupole_coupling_size_MHz": 0.202, "highest_NQR_line_MHz": 0.154}, "H6": {"Vzz_1e21_V_per_m2": 2.67, "asymmetry": 0.08, "isotope": "2H", "quadrupole_coupling_size_MHz": 0.185, "highest_NQR_line_MHz": 0.142}, "H7": {"Vzz_1e21_V_per_m2": 2.83, "asymmetry": 0.06, "isotope": "2H", "quadrupole_coupling_size_MHz": 0.196, "highest_NQR_line_MHz": 0.15}, "H8": {"Vzz_1e21_V_per_m2": 2.87, "asymmetry": 0.07, "isotope": "2H", "quadrupole_coupling_size_MHz": 0.198, "highest_NQR_line_MHz": 0.152}, "H9": {"Vzz_1e21_V_per_m2": 2.95, "asymmetry": 0.07, "isotope": "2H", "quadrupole_coupling_size_MHz": 0.204, "highest_NQR_line_MHz": 0.156}, "H10": {"Vzz_1e21_V_per_m2": 2.85, "asymmetry": 0.07, "isotope": "2H", "quadrupole_coupling_size_MHz": 0.197, "highest_NQR_line_MHz": 0.151}, "H11": {"Vzz_1e21_V_per_m2": 2.85, "asymmetry": 0.07, "isotope": "2H", "quadrupole_coupling_size_MHz": 0.197, "highest_NQR_line_MHz": 0.151}, "H12": {"Vzz_1e21_V_per_m2": 2.88, "asymmetry": 0.06, "isotope": "2H", "quadrupole_coupling_size_MHz": 0.199, "highest_NQR_line_MHz": 0.152}, "H13": {"Vzz_1e21_V_per_m2": 2.78, "asymmetry": 0.09, "isotope": "2H", "quadrupole_coupling_size_MHz": 0.192, "highest_NQR_line_MHz": 0.148}, "H14": {"Vzz_1e21_V_per_m2": 2.67, "asymmetry": 0.08, "isotope": "2H", "quadrupole_coupling_size_MHz": 0.185, "highest_NQR_line_MHz": 0.142}, "O1": {"Vzz_1e21_V_per_m2": 17.5, "asymmetry": 0.71, "isotope": "17O", "quadrupole_coupling_size_MHz": 10.8, "highest_NQR_line_MHz": 3.0}, "O2": {"Vzz_1e21_V_per_m2": -15.3, "asymmetry": 0.26, "isotope": "17O", "quadrupole_coupling_size_MHz": 9.49, "highest_NQR_line_MHz": 2.81}, "N": {"Vzz_1e21_V_per_m2": -7.24, "asymmetry": 0.43, "isotope": "14N", "quadrupole_coupling_size_MHz": 3.58, "highest_NQR_line_MHz": 3.07}, "Br": {"Vzz_1e21_V_per_m2": 73.0, "asymmetry": 0.11, "Vzz_axis": "towards a neighbouring C", "isotope": "79Br", "quadrupole_coupling_size_MHz": 545, "highest_NQR_line_MHz": 273}}}, "ground_state": {"method": "r²SCAN+rVV10", "program": "dft", "energy_above_hull_meV_per_atom": 224, "magnetic_order": "none"}, "notes_on_the_results": {"notes": ["By Löwdin's projections, Br's p orbital along the axis of Vzz holds 1.22 electrons, and the two across it 1.95 each on average. These counts move charge from anions to cations, so they compare only between sites with like neighbours, and to about 0.03 electron. In our tests such counts followed large changes of a gradient, but not always those of about 10%.", "Where the asymmetry is near 1, Vzz's sign and axis say little.", "The remaining notes are on the crystal's structure and ground state.", "Its volume ends 9% smaller than in the measured structure from which it began. The calculation leaves out thermal and zero-point expansion."]}, "run_times": {"this_property": ["r²SCAN+rVV10 single point with electric field gradients (66 atoms, 72 k-points): 66 s on 16 vCPUs (Intel Xeon).", "r²SCAN+rVV10 single point (66 atoms, 72 k-points): 63 s on 16 vCPUs (Intel Xeon).", "Together these used 34 vCPU-minutes."]}}